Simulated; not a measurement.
{"formula": "Cs3SmTb2Te6", "space_group": "C2/m", "property": "relaxed structure and formation energy", "method": {"name": "r²SCAN+rVV10", "program": "our DFT code"}, "notes": ["A learned potential took the relaxation's first steps, and DFT finished it. No distortion of lower symmetry was looked for, except any that an order of spins or orbitals brings, so the crystal may be unstable against one.", "The values with spin–orbit coupling rest on a further run, with no atom moved. All the others leave it out. In our tests on six compounds, our DFT code and VASP differed by 0.01 eV per atom on average in the coupling's effect on the formation energy.", "The hull is built from a list of measured and predicted phases of these elements, in the same method. Most of those were relaxed by a learned potential and then loosely by DFT, which in a few left the potential's cell as it was.", "A label such as Cs1 counts that element's sites, in the structure's order.", "The formation energy is relative to bcc Cs, rhombohedral Sm, hcp Tb (taken without spin, though weak 5d moments would lower that metal by about 20 meV per atom in r²SCAN with 4f frozen) and trigonal Te.", "Our list of phases has no other structure of this formula, so none was compared.", "Sm and Tb are calculated as trivalent, with their 4f electrons held in the core, so those moments and levels are left out. Their PAW files are pslibrary's, regenerated with an added f projector that was set by agreement with VASP.", "Holding 4f in the core leaves false steps in formation energy from one lanthanide to the next. The energy above the hull mostly cancels these steps. A frozen 4f shell overstates the lanthanides' contraction. In our r²SCAN tests against measured cells, insulators' volumes were typically 2% too large with Pr or Nd and 1 to 2% too small with Dy to Tm, against 0.5% too large with Y, La or Lu. Sm's empty 4f level may really lie below the conduction band, and narrow the gap.", "The gap in r²SCAN+rVV10 is typically 20 to 30% too narrow, by our tests.", "With spin–orbit coupling a gap in r²SCAN+rVV10 is usually too narrow, so it needn't be nearer the real one than the gap without.", "Its values with spin–orbit coupling are our DFT code's without it, plus the changes that VASP finds in r²SCAN, since our DFT code can't add it with our PAW files that hold 4f electrons in the core."], "values": {"formation_energy_eV_per_atom": -1.673, "energy_above_hull_meV_per_atom": 1, "band_gap_eV": 1.49, "gap_is_direct": false, "least_direct_gap_eV": 2.07, "density_g_per_cm3": 5.74, "volume_Å3_per_atom": 39.35, "magnetic_order_without_4f_moments": "none", "formation_energy_with_spin_orbit_eV_per_atom": -1.659, "band_gap_with_spin_orbit_eV": 1.2, "least_direct_gap_with_spin_orbit_eV": 1.93, "dimensions_of_bonding": 3, "is_polar": false, "nearest_neighbours_Å": {"Tb–Te": 3.11, "Sm–Te": 3.15, "Cs–Te": 3.76}, "neighbours": {"Cs1": "6 Te (2 at 3.76 and 4 at 3.78 Å)", "Cs2": "6 Te (2 at 3.76 and 4 at 3.78 Å)", "Sm": "6 Te at 3.15 Å [SmTe₆ octahedron, angles 87 to 93°]", "Tb": "6 Te at 3.11 Å [TbTe₆ octahedron, angles 86 to 93°]", "Te1": "2 Tb at 3.11 Å, 1 Sm at 3.15 Å and 3 Cs (1 at 3.76 and 2 at 3.78 Å)", "Te2": "2 Tb at 3.11 Å, 1 Sm at 3.15 Å and 3 Cs (1 at 3.76 and 2 at 3.78 Å)"}, "lowest_mixture_of_other_formulas": [{"formula": "CsTbTe2", "space_group": "P6_3/mmc", "share_of_atoms": 0.667, "formation_energy_eV_per_atom": -1.671, "structure_is_by_analogy": true}, {"formula": "CsSmTe2", "space_group": "R-3m", "share_of_atoms": 0.333, "formation_energy_eV_per_atom": -1.682, "structure_is_by_analogy": true}], "energy_above_that_mixture_meV_per_atom": 1}, "structure": {"cell": {"a": 7.843, "b": 13.584, "c": 9.241, "beta": 106.43}, "sites": [["Cs", "2a", 0, 0, 0], ["Cs", "4g", 0, 0.3348, 0], ["Sm", "2d", 0, 0.5, 0.5], ["Tb", "4h", 0, 0.1668, 0.5], ["Te", "4i", 0.2271, 0, 0.6925], ["Te", "8j", 0.2329, 0.3315, 0.6932]], "relaxed_in": "r²SCAN+rVV10", "before_relaxation": {"source": "a calculated one from the Alexandria database", "space_group": "C2/m", "cell": {"a": 7.95, "b": 13.771, "c": 9.313, "beta": 106.54}, "sites": [["Cs", "2a", 0, 0, 0], ["Cs", "4g", 0, 0.3343, 0], ["Sm", "2d", 0, 0.5, 0.5], ["Tb", "4h", 0, 0.1668, 0.5], ["Te", "4i", 0.2266, 0, 0.6909], ["Te", "8j", 0.2323, 0.3315, 0.6913]]}}, "notes_on_the_results": {"notes": ["Through its 6 Te, Sm shares edges with 6 Tb. Through its 6 Te, Tb shares edges with 3 Sm and 3 Tb. That count leaves out Cs.", "No moments survive from a start with parallel spins.", "The band gap is indirect, from Γ to the zone-boundary point k = (0.5, 0.5, −0.5). The least direct gap lies at a point near k = (0.51, 0.3, −0.45). Here k is in the reciprocal axes of the conventional cell.", "In VASP's r²SCAN, the gap with spin–orbit coupling is 1.24 eV, against 1.54 eV without it. Its band edges weren't searched for again with spin–orbit coupling, so its gap with that may be too wide."], "on_the_method": {"known_error": "On compounds with a large volume per atom in our tests, it missed measured formation enthalpies by 0.06 eV per atom and volumes by 1.7% on average. Its competing phases and elements may have used any of our builds. Put on one zero, their energies agreed within 0.13 meV per atom in nine of ten, but about one magnetic run in fifty ended in another state."}}, "run_times": {"relaxation_and_ground_state": ["The learned potential PET-OMat, first guess at the structure, which DFT may not use (12 atoms): 8 s on 4 vCPUs (AMD EPYC).", "Our DFT code, r²SCAN+rVV10 single point (12 atoms, 3×3×3 k-mesh, spin-polarised): 62 s on 4 vCPUs (Intel Xeon).", "Our DFT code, r²SCAN+rVV10 relaxation, 2 runs (12 atoms): 13 s (100 k-points, 2 steps) and 19 s (3×3×3 k-mesh, 6 steps) on 16 vCPUs (Intel Xeon).", "Our DFT code, r²SCAN+rVV10 single point with band energies, 3 runs (12 atoms, 3×3×3 k-mesh): from 14 s (bands at 65 k-points) to 17 s (bands at 57 k-points) on 16 vCPUs (Intel Xeon), summing to 46 s."]}}